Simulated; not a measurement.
{"formula": "YBiO4", "space_group": "P2/c", "property": "relaxed structure and formation energy", "method": {"name": "r²SCAN", "program": "dft", "known_error": "On oxides and halides in our tests, it missed measured formation enthalpies by 0.07 eV per atom and volumes by 1% on average. Its competing phases and elements may have used any of our builds. Put on one zero, their energies agreed within 0.13 meV per atom in nine of ten, but about one magnetic run in fifty ended in another state."}, "notes": ["The values with spin–orbit coupling rest on a further run, with no atom moved. All the others leave it out. In our tests on four compounds of Pb, formation energies lay 0.12 eV per atom below measured enthalpies on average without the coupling, and 0.03 below with it.", "The hull is built from a list of measured and predicted phases of these elements, in the same method. Most of those were relaxed by a learned potential and then loosely by DFT, which in a few left the potential's cell as it was.", "In our tests the cohesive energies of 22 transition metals missed by 0.4 eV per atom on average, and a compound carries its elements' errors in proportion.", "Without spin–orbit coupling, which lowers free atoms of Tl, Pb, Bi and Po, the cohesive energy is too high.", "A label such as O1 counts that element's sites, in the structure's order.", "The formation energy is relative to hcp Y (ferromagnetic in r²SCAN, unlike the real metal; the moments lower that metal by about 40 meV per Y atom), rhombohedral Bi and O₂ molecules.", "The gap in r²SCAN is typically 20 to 30% too narrow, by our tests."], "values": {"formation_energy_eV_per_atom": -2.208, "energy_above_hull_meV_per_atom": 0, "cohesive_energy_eV_per_atom": 5.17, "band_gap_eV": 1.18, "gap_is_direct": false, "least_direct_gap_eV": 1.25, "density_g_per_cm3": 7.62, "volume_Å3_per_atom": 13.15, "magnetic_order": "none", "formation_energy_with_spin_orbit_eV_per_atom": -2.134, "band_gap_with_spin_orbit_eV": 1.21, "least_direct_gap_with_spin_orbit_eV": 1.27, "dimensions_of_bonding": 3, "is_polar": false, "nearest_neighbours_Å": {"Bi–O": 2.03, "Y–O": 2.3}, "neighbours": {"Y": "8 O at 2.30 to 2.47 Å", "Bi": "6 O (2 at 2.03, 2 at 2.08 and 2 at 2.39 Å) [2 more O at 2.97 Å]", "O1": "1 Bi at 2.03 Å and 2 Y at 2.30 and 2.33 Å", "O2": "2 Bi at 2.08 and 2.39 Å and 2 Y at 2.39 and 2.47 Å"}, "shortest_distances_of_other_pairs_Å": {"Bi–Bi": 3.62, "Y–Bi": 3.65, "Y–Y": 3.76}, "lowest_mixture_of_other_formulas": [{"formula": "Y3BiO7", "space_group": "P-1", "share_of_atoms": 0.611, "formation_energy_eV_per_atom": -2.997, "structure_is_by_analogy": true}, {"formula": "BiO2", "space_group": "C2/c", "share_of_atoms": 0.333, "formation_energy_eV_per_atom": -1.1, "structure_is_from": "the Materials Project"}, {"formula": "O2", "space_group": "C2/m", "share_of_atoms": 0.056, "formation_energy_eV_per_atom": -0.028, "structure_is_from": "the Materials Project"}], "energy_above_that_mixture_meV_per_atom": -8}, "structure": {"cell": {"a": 5.251, "b": 5.509, "c": 5.469, "beta": 94.39}, "sites": [["Y", "2e", 0, 0.2341, 0.25], ["Bi", "2f", 0.5, 0.7147, 0.25], ["O", "4g", 0.2442, 0.0593, 0.5709], ["O", "4g", 0.2529, 0.4508, 0.9779]], "relaxed_in": "r²SCAN", "before_relaxation": {"source": "a calculated one, made by putting other elements into a structure from the Materials Project or the Crystallography Open Database and relaxing it with the learned potential PET-OMat", "space_group": "P2/c", "cell": {"a": 5.331, "b": 5.604, "c": 5.524, "beta": 95.88}, "sites": [["Y", "2e", 0, 0.2289, 0.25], ["Bi", "2f", 0.5, 0.7041, 0.25], ["O", "4g", 0.2387, 0.0632, 0.5748], ["O", "4g", 0.2551, 0.447, 0.9966]]}}, "notes_on_the_results": {"notes": ["DFT reaches this structure both by itself and after a learned potential has taken the relaxation's first steps. No distortion of lower symmetry was looked for, except any that an order of spins or orbitals brings, so the crystal may be unstable against one.", "Through its 8 O, Y shares edges with 4 Y and 4 Bi, and corners with 4 Bi. Through its 6 O, Bi shares edges with 4 Y and 2 Bi, and corners with 4 Y.", "Another structure of this formula, one built by analogy with a form of PrBiO₄, in space group P2_1/c, lies 1 meV per atom above the crystal, which counts as a tie, and its volume is about 2% larger.", "No moments survive from a start with parallel spins.", "The band gap is indirect, from the zone-boundary point k = (0, 0.5, 0) to Γ. The least direct gap lies at Γ. Here k is in the reciprocal axes of the conventional cell."]}, "run_times": {"relaxation_and_ground_state": ["r²SCAN single point, 4 runs (12 atoms): from 7 s (54 k-points, spin-polarised) to 17 s (60 k-points, spin-polarised) on 4 vCPUs, summing to 42 s.", "r²SCAN relaxation, 2 runs (12 atoms): 9 s (60 k-points, 7 steps) and 21 s (54 k-points, 8 steps) on 4 vCPUs.", "r²SCAN single point with band energies, 2 runs (12 atoms, 60 k-points): 5 s (bands at 19 k-points) and 12 s (bands at 126 k-points) on 4 vCPUs (AMD EPYC 9R45).", "r²SCAN+SOC single point with band energies (12 atoms, 36 k-points, bands at 14 k-points): 11 s on 4 vCPUs (AMD EPYC 9R45).", "Together these used 6.7 vCPU-minutes."]}}